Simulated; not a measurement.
{"formula": "KPa(AsO4)2", "space_group": "P-3m1", "property": "point defect", "of": {"defect": "K vacancy"}, "method": {"name": "r²SCAN supercell at one k-point, searched from several starting structures in PBEsol, corrected for its size, and set against HSE06's band edges", "program": "VASP 6.6.1, with our DFT code for the band edges and the permittivity, and pydefect 0.10.1 for the correction"}, "notes": ["Charges from +1 to −1 were calculated, in a supercell of 72 atoms whose images lie 9.8 Å apart. There, at one mean-value k-point, away from Γ, VASP relaxed six defect structures with PBEsol, and then, with r²SCAN, the best at each charge that the defect held. A relaxation stops, often at its first step in the second functional, once it is predicted to gain under 4 meV more in the first or 8 meV in the second, and that gain is counted. One that runs out of steps may have up to 50 meV left. The size correction (after Kumagai and Oba) uses a static permittivity of 6 to 25 by axis.", "The band edges are HSE06's, by our DFT code, 4.5 eV apart. Aligned by the mean electrostatic potential, HSE06's valence-band top lies 0.75 eV below r²SCAN's, and its conduction-band bottom 0.81 eV above r²SCAN's, whose gap is 2.92 eV with the supercell's settings. These values leave out spin–orbit coupling, which narrows the ground state's gap by 0.11 eV. Unless it is said below, a deep level stays put while those edges move, so its depth changes by that edge's shift.", "The remaining notes are on the crystal's structure and ground state.", "Few compounds of Pa have been made, so a missing competing phase is likelier than usual.", "Where empty 5f levels set the gap, that in r²SCAN can be far narrower than a hybrid functional's, and we haven't tested it against measurement.", "With spin–orbit coupling a gap in r²SCAN is usually too narrow, so it needn't be nearer the real one than the gap without."], "caution": "Some of these results are doubtful; see the notes after them.", "structure": {"cell": {"a": 5.655, "c": 7.505}, "sites": [["K", "1a", 0, 0, 0], ["Pa", "1b", 0, 0, 0.5], ["As", "2d", "1/3", "2/3", 0.2303], ["O", "2d", "1/3", "2/3", 0.0138], ["O", "6i", 0.1741, 0.8259, 0.3246]], "relaxed_in": "r²SCAN", "starting_structure": "a calculated one from the Alexandria database"}, "values": {"stable_charges": null, "transition_levels": null, "formation_energy_with_fermi_level_at_valence_band_top_eV": null, "formation_energy_with_fermi_level_in_mid_gap_eV": null}, "ground_state": {"method": "r²SCAN", "program": "our DFT code", "energy_above_hull_meV_per_atom": 19, "magnetic_order": "none"}, "notes_on_the_results": {"notes": ["The defect's levels aren't settled, since at a charge of +1 the whole cell rearranged. Started from the same rearrangement, the perfect supercell falls by 0.15 eV in PBEsol, so at the search's rough settings the crystal itself isn't stable.", "The study goes on without counting those runs of the defect, so none of the numbers below is settled. That leaves no calculated state at a charge of +1, though one there may be stable. It may lie far lower, so any formation energy below may be far too high, and any charge beyond those that were calculated is a guess. As the Fermi level rises through the gap, the defect's charge goes from 0 to −1. (0/−1) lies 0.88 eV above the valence-band top and 3.60 eV below the conduction-band bottom.", "At a charge of −1, its 12 nearest O (at first 2.97 to 3.27 Å away) move about 0.05 Å outwards. At a charge of 0, with one unpaired electron and 76% of the atoms' spin on four O, its 12 nearest O (at first 2.97 to 3.27 Å away) move by up to 0.2 Å outwards and 0.1 Å inwards.", "Formation energy, not settled: 0.83 eV with the Fermi level in mid-gap (2.19 eV at the valence-band top and −1.41 eV at the conduction-band bottom), under the conditions of growth that favour the defect most, with a chemical potential, counted from the element at 0 K, of −3.45 eV for K, in equilibrium with O₂ gas at 1000 K and 1 bar, solid KAsO₃ from the Materials Project and solid KAs₃O₈ (structure by analogy). Under the conditions that favour it least, it costs 0.54 eV more. Where the energy is below zero, the defect would form until it had moved the Fermi level. These energies put the crystal 19 meV per atom above its competing phases of other formulas, which is within the functional's error, so it is taken as level with them, which narrows the chemical potentials' range or fixes them.", "At a charge of 0 the defect can capture an electron from the conduction-band bottom, which frees 3.60 eV. Its luminescence isn't settled, since its levels aren't, so these numbers are only for information. The atoms then move, by 2.7 amu^½ Å in mass-weighted distance, and give 0.80 eV to phonons, so the emission peaks at 2.79 eV. Of that relaxation, 0.47 eV is the correction for the cell's size, mostly for the ions' polarisation beyond it. The motion and its forces are only those within the cell. By the forces that set off that motion, the phonons' mean energy is 88 meV, and so the Huang–Rhys factor is 9.1. That makes the band 0.63 eV wide at half its height in the cold, and 0.65 eV at 300 K. The two states' parabolas cross 2.4 eV up, which is the classical barrier to capture without light. Any error in HSE06's gap passes into these energies.", "At a charge of +1 at least one starting structure didn't settle, or rearranged the whole cell, and is left out. Much of the conduction-band bottom lies on Pa, whose 5f levels r²SCAN misplaces, so the defect's levels are less sure than usual. Not every starting structure settled in the search for a distortion that traps a hole at a charge of −1, so a lower state at a charge of 0 may have been missed.", "These further numbers aren't settled. A state at a charge of +1 isn't counted, since the whole cell rearranged. If it is counted, then by r²SCAN's own states, at +1, 0 and −1, the uncounted state at a charge of +1 misses being stable by 0.07 eV. A rearranged cell's energy may include the 0.15 eV that the perfect supercell gains too. At a charge of 0 the search for a trapped hole found one that is bound by 1.34 eV, but without the hole that structure relaxes in PBEsol to 0.10 eV below the counted one at −1. The distortion that traps the hole costs 1.55 eV, so that its light would peak at 1.59 eV."], "on_the_method": {"known_error": "This sort of defect wasn't checked systematically, but donors' levels deeper than 0.1 eV were 0.4 eV from measured ones on average, and anion vacancies' 0.6 eV; formation energies were 0.5 eV off for Schottky and Frenkel pairs, nearly all in halides, and a like calculation of neutral oxygen vacancies was 0.8 eV off."}}, "run_times": {"this_property": ["Our DFT code, r²SCAN single point (12 atoms, 48 k-points): 14 s on 4 vCPUs (Intel Xeon).", "Our DFT code, HSE06 single point with band energies (12 atoms, 48 k-points, bands at 3 k-points): 27 s on 16 vCPUs (AMD EPYC).", "Our DFT code, r²SCAN single point with band energies (12 atoms, 100 k-points, bands at 4 k-points): 20 s on 4 vCPUs (Intel Xeon).", "Our DFT code, r²SCAN DFPT Γ-point phonons, permittivity and Born charges with their ground state (12 atoms, 100 k-points): 5.2 min on 16 vCPUs (Intel Xeon).", "pydefect, finite-size charge corrections, 17 runs: 2 to 4 s each on 4 vCPUs, summing to 41 s.", "Its runs, timed or not, include those on the perfect crystal, and any on an element, but not those behind its hull of competing phases."]}}